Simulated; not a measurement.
{"series": "Capture at the (+2/+1) level of Ge_Ga in wurtzite GaN, alone and with a neighbouring defect", "what_changes": "the neighbour", "about": "These values are gathered from the members' own records, and the series may have further members that aren't given here. A pair of members is compared in the methods that have both. The methods disagree on it if two put it in opposite orders, each by more than any stated margin, and it's otherwise too close to tell if one is within that margin. Signs are counted likewise. A percentage is null where the mean size is within the margin. Agreement between methods doesn't show that they're right.", "quantities": [{"quantity": "the level above the valence band, in eV", "methods_and_checks": ["DFT, in supercells of 120 to 224 sites, with the screened hybrid HSE06, r²SCAN with 1/ε∞ of exact exchange (DD-r²SCAN), the middle-range hybrid HISS and plain r²SCAN. Each has its own band edges and its own curves, along the line between the two charges' minima. A small v is a vacancy. HSE06's levels passed their lab check, missing 55 measured ones, mostly in Si, Ge and GaN, by 0.13 eV on average (10% of the gap), while HISS's and r²SCAN's failed it. HSE06's differences within a host missed by 0.14 eV, nearly their own mean size, its only three in oxides were about 0.4 eV too shallow, and no gate oxide or silicon nitride was checked."], "members": [{"member": "Ge_Ga–v_N", "note": "Its own record has further notes.", "HSE06": 2.24, "DD-r²SCAN": 2.44, "HISS": 2.74, "r²SCAN": 1.59}, {"member": "Ge_Ga–N_i", "note": "Its own record has further notes."}, {"member": "Ge_Ga–O_N", "note": "+1 is never the stable charge. Its own record has further notes.", "HSE06": 2.87, "DD-r²SCAN": 3.02, "HISS": 3.3, "r²SCAN": 2.21}, {"member": "F_N–Ge_Ga", "note": "+2 is never the stable charge. Its own record has further notes.", "HSE06": 1.42, "DD-r²SCAN": 1.69, "HISS": 1.87, "r²SCAN": 0.88}, {"member": "Ge_Ga–F_i", "note": "+1 is never the stable charge. Its own record has further notes. It's outside the gap in r²SCAN.", "HSE06": 0.28, "DD-r²SCAN": 0.27, "HISS": 0.57, "r²SCAN": -0.46}, {"member": "Ge_Ga–Mn_Ga", "note": "Its own record has further notes.", "HSE06": 0.45, "DD-r²SCAN": 0.6, "HISS": 0.44}]}, {"quantity": "the mean of the two charges' relaxation energies, in eV", "methods_and_checks": ["DFT, in supercells of 120 to 224 sites, with the screened hybrid HSE06, r²SCAN with 1/ε∞ of exact exchange (DD-r²SCAN), the middle-range hybrid HISS and plain r²SCAN. Each has its own band edges and its own curves, along the line between the two charges' minima. A small v is a vacancy. These missed their lab check: 20 in HSE06, mostly in GaN, were too large by 0.17 eV on average (53% of their mean), as an offset and not a factor, though changes within a host were good to 28%."], "members": [{"member": "Ge_Ga–v_N", "note": "Its own record has further notes.", "HSE06": 0.76, "DD-r²SCAN": 0.8}, {"member": "Ge_Ga–N_i", "note": "Its own record has further notes."}, {"member": "Ge_Ga–O_N", "note": "+1 is never the stable charge. Its own record has further notes. HSE06's, DD-r²SCAN's, HISS's and r²SCAN's rest on an extended curve.", "HISS": 1.63}, {"member": "F_N–Ge_Ga", "note": "+2 is never the stable charge. Its own record has further notes.", "HSE06": 1.0, "DD-r²SCAN": 1.02, "HISS": 1.1}, {"member": "Ge_Ga–F_i", "note": "+1 is never the stable charge. Its own record has further notes. HSE06's, DD-r²SCAN's, HISS's and r²SCAN's rest on an extended curve. In DD-r²SCAN and r²SCAN the relaxation energy of Ge_Ga–F_i(+2) is from a calculated point that the curves leave out, where the carrier has partly spread.", "HSE06": 2.63, "DD-r²SCAN": 2.6, "HISS": 3.12}, {"member": "Ge_Ga–Mn_Ga", "note": "Its own record has further notes.", "HSE06": 0.66, "DD-r²SCAN": 0.64, "r²SCAN": 0.59}]}, {"quantity": "the classical barrier to capturing an electron, in eV, where the level is in the gap and the curves give one under 2.5", "methods_and_checks": ["DFT, in supercells of 120 to 224 sites, with the screened hybrid HSE06, r²SCAN with 1/ε∞ of exact exchange (DD-r²SCAN), the middle-range hybrid HISS and plain r²SCAN. Each has its own band edges and its own curves, along the line between the two charges' minima. A small v is a vacancy. These missed their lab check: half of 16 in HSE06 were 0.12 to 2.3 eV where the measured activation energy is under 0.09, so a high one doesn't show that the real capture is slow."], "members": [{"member": "Ge_Ga–v_N", "note": "Its own record has further notes. HSE06's, DD-r²SCAN's, HISS's and r²SCAN's rest on an extended curve.", "HSE06": 0.01, "DD-r²SCAN": 0.06, "HISS": 0.06, "r²SCAN": 0.0}, {"member": "Ge_Ga–N_i", "note": "Its own record has further notes. HSE06's, DD-r²SCAN's, HISS's and r²SCAN's rest on an extended curve."}, {"member": "Ge_Ga–O_N", "note": "+1 is never the stable charge. Its own record has further notes. HSE06's, DD-r²SCAN's, HISS's and r²SCAN's rest on an extended curve.", "DD-r²SCAN": 0.08}, {"member": "F_N–Ge_Ga", "note": "+2 is never the stable charge. Its own record has further notes. HSE06's, DD-r²SCAN's and HISS's rest on an extended curve."}, {"member": "Ge_Ga–F_i", "note": "+1 is never the stable charge. Its own record has further notes. HSE06's, DD-r²SCAN's and HISS's rest on an extended curve.", "DD-r²SCAN": 0.01, "HISS": 0.02}, {"member": "Ge_Ga–Mn_Ga", "note": "Its own record has further notes. HSE06's, DD-r²SCAN's and r²SCAN's rest on an extended curve."}]}, {"quantity": "the classical barrier to capturing a hole, in eV, where the level is in the gap and the curves give one under 2.5", "methods_and_checks": ["DFT, in supercells of 120 to 224 sites, with the screened hybrid HSE06, r²SCAN with 1/ε∞ of exact exchange (DD-r²SCAN), the middle-range hybrid HISS and plain r²SCAN. Each has its own band edges and its own curves, along the line between the two charges' minima. A small v is a vacancy. These missed their lab check: half of 16 in HSE06 were 0.12 to 2.3 eV where the measured activation energy is under 0.09, so a high one doesn't show that the real capture is slow."], "members": [{"member": "Ge_Ga–v_N", "note": "Its own record has further notes."}, {"member": "Ge_Ga–N_i", "note": "Its own record has further notes.", "r²SCAN": 0.0}, {"member": "Ge_Ga–O_N", "note": "+1 is never the stable charge. Its own record has further notes."}, {"member": "F_N–Ge_Ga", "note": "+2 is never the stable charge. Its own record has further notes.", "HSE06": 0.06, "r²SCAN": 0.0}, {"member": "Ge_Ga–F_i", "note": "+1 is never the stable charge. Its own record has further notes.", "HSE06": 0.61, "DD-r²SCAN": 0.61, "HISS": 0.59}, {"member": "Ge_Ga–Mn_Ga", "note": "Its own record has further notes. DD-r²SCAN's rests on an extended curve.", "HSE06": 0.01, "DD-r²SCAN": 0.0, "HISS": 0.01, "r²SCAN": 0.02}]}]}